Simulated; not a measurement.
{"formula": "AgV(SO4)2", "space_group": "R-3", "property": "surface energy and band edges", "of": {"face": "(1 0 -1 1)", "termination": "half a plane of VO2, with O at 0.77 Å beneath it as cut"}, "method": {"name": "r²SCAN+U (U = 1 eV on V) on a slab", "program": "dft", "known_error": "Magnets with a gap are untested, and on ten faces of other crystals ionisation energies were on average 0.8 eV too low in r²SCAN and 0.4 eV off in HSE06, and up to 1.7 and 1.1 too low. No slab in those tests had a U."}, "notes": ["The slab was started in the crystal's magnetic order, and no other was tried at the face.", "The moments are sizes, for each element's outermost atoms, however deep those lie. Each is within a sphere whose radius is about 0.4 of its atom's shortest bond, so a change in that bond at the face changes the value by that alone.", "The cut leaves half of one plane on each side, and a face that ends in a whole plane can have very different values.", "The cut breaks 11.4 Ag–O (2.78 to 3.00 Å) and 8.6 V–O (2.01 Å) bonds per nm², for the two new faces together.", "The slab is bare and stoichiometric. A learned potential (PET-OMat) chose its cut and starting positions, from which r²SCAN+U relaxed it, with its middle held. A reconstruction may have been missed.", "The remaining notes are on the crystal's structure and ground state.", "In our tests on oxides, the gap in r²SCAN with a U missed measured ones by 0.5 eV on average, and was about as often too wide as too narrow.", "r²SCAN+U can choose the wrong magnetic order, or give one to a crystal that really has none."], "caution": "Some of these results are doubtful; see the notes after them.", "structure": {"cell": {"a": 4.747, "c": 21.765}, "sites": [["Ag", "3a", 0, 0, 0], ["V", "3b", 0, 0, 0.5], ["S", "6c", 0, 0, 0.2451], ["O", "6c", 0, 0, 0.3118], ["O", "18f", 0.0215, 0.305, 0.2216]], "relaxed_in": "r²SCAN+U (U = 1 eV on V)", "starting_structure": "a calculated one from the Alexandria database", "slab": {"atoms": 120, "thickness_A": 20.2, "surface_cell": {"a": 7.76, "b": 9.49, "gamma": 72.2}}}, "values": {"surface_energy_J_per_m2": 0.54, "ionisation_energy_eV": 7.0, "electron_affinity_eV": 5.32, "gap_at_face_eV": 1.68, "tensile_surface_stress_averaged_over_directions_N_per_m": -0.5, "outer_atoms_move_out_from_slab_middle_A": {"O": {"least": -0.42, "greatest": 0.1}, "V": -0.88}, "moment_within_spheres_of_topmost_atoms_μB": {"V": 1.5}, "their_moment_within_spheres_in_the_crystal_μB": {"V": 1.58}}, "ground_state": {"method": "r²SCAN+U", "program": "dft", "energy_above_hull_meV_per_atom": 7, "magnetic_order": "ferromagnetic", "kind_of_order_is_decided_in_this_method": false}, "notes_on_the_results": {"notes": ["Relaxing moves O atoms by up to 1.7 Å, so the values are of a face that has rearranged, and may no longer end as it was cut.", "Relaxed in a learned potential, the crystal itself gains a little by distorting, which may have lowered this surface energy by up to 0.05 J/m².", "A calculation of the band edges in HSE06 failed.", "In the slab's middle, the orbitals that have a U started from the crystal's own filling. Near its faces they went on from a thinner slab's, which had started from that too. The free atoms were slightly shaken. Some or all of the outer V ions ended in another filling than the crystal's. The outer ions' other fillings weren't searched, and one may lie lower.", "The remaining notes are on the crystal's structure and ground state.", "The crystal lies 7 meV per atom above another structure of this formula, one from the Materials Project in space group C2/m.", "The magnetic order is undecided, since the lowest states are too close to rank with confidence."]}, "run_times": {"this_property": ["The learned potential PET-OMat, first guess at the structure, which DFT may not use (12 atoms): 10 s on 4 vCPUs (AMD EPYC).", "The learned potential PET-OMat, screening and relaxations of candidate slabs, 4 runs (at most 96 atoms): from 3.5 min (1 face) to 13 min (15 faces) on 16 vCPUs (AMD EPYC), summing to 25 min.", "r²SCAN+U relaxation in a fixed cell, 8 runs (spin-polarised): from 21 s (12 atoms, 120 k-points, 6 steps) to 7.0 min (120 atoms, 6 k-points, cell with vacuum, 9 steps) on 16 vCPUs (AMD EPYC), summing to 20 min.", "r²SCAN+U single point, 9 runs (spin-polarised): from 11 s (12 atoms, 117 k-points) to 1.8 min (120 atoms, 9 k-points, cell with vacuum) on 16 vCPUs (AMD EPYC), summing to 8.1 min.", "r²SCAN+U single point (12 atoms, 120 k-points, spin-polarised): 27 s on 4 vCPUs (AMD EPYC).", "r²SCAN+U single point with band energies, 2 runs (spin-polarised, cell with vacuum): 3.0 min (72 atoms, 15 k-points, bands at 22 k-points) and 5.1 min (120 atoms, 9 k-points, bands at 17 k-points) on 16 vCPUs (AMD EPYC).", "r²SCAN+U single point with band energies (12 atoms, 49 k-points, bands at 1 k-point, spin-polarised): 9 s on 4 vCPUs (AMD EPYC).", "HSE06 single point with band energies (12 atoms, 49 k-points, bands at 2 k-points, spin-polarised): 22 s on 16 vCPUs (AMD EPYC).", "HSE06 single point (48 atoms, 6 k-points, spin-polarised, cell with vacuum): 51 min on 16 vCPUs (AMD EPYC).", "HSE06 single point, unfinished (72 atoms, 4 k-points, spin-polarised, cell with vacuum): 6.3 h on 16 vCPUs (AMD EPYC).", "Together these used 130 vCPU-hours.", "These runs were for 3 cuts of its faces together."]}}